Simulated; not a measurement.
{"material": "Cu₃Al with Ag on 7 of 18 Cu sites", "family": "alloyed compounds of solder joints and wire bonds", "design": {"compound": "Cu3Al", "pad_additive": "Ag", "pad_percent": 40, "solder_additive": "none", "solder_percent": 40}, "formula": "Cu11Ag7Al6", "started_from": "a structure of the plain compound from a list of calculated crystals, which a learned potential may have relaxed", "space_group_of_that_start": "Pmmn", "method": "r²SCAN, at 0 K, with the cell and atoms relaxed and without spin–orbit coupling", "check_against_measurements": {"summary": "For plain compounds the change of volume passed its check against diffraction, where differences between two missed by 1.6 percentage points (root mean square, 106 crystals), or 2.1 for those of Fe and Co (19). So did an additive's effect on it in alloys without Fe or Co, missing by 0.8 in 10 series. The heat was compared with calorimetry on 52 crystals, and on 11 additions, whose effects it missed by 3.7 kJ for each mole of atoms, against a bar of 2.5, and the energy above rivals is unchecked.", "properties": {"change of volume": {"bar": "missed, with an error in an additive's effect of 1.01 percentage points in alloys with Fe or Co, the only ones that missed, against a bar of 1 and 1.7 for predicting no change", "least_change_taken_as_resolved": "2.2 percentage points"}, "heat of reaction": {"bar": "missed, with an error in a change of 11 kJ for each mole of atoms, against a bar of 8 and 27 for predicting no change", "least_change_taken_as_resolved": "11.1 kJ/mol of atoms"}}}, "warnings": "The compound is in the lowest of the ordered structures that were tried, which isn't always the one that is known, and it may form only when hot or under pressure. Most measured compounds of Cu, Ni, Fe and Co give out more heat than is calculated, so a positive heat needn't mean that one doesn't form. The rivals are the elements and a list of binary compounds, calculated in the same way, with no solid solutions or ternary compounds. Phonons aren't tested.", "volume_change_on_forming_from_the_solid_elements_percent": -2.63, "heat_of_formation_kJ_per_mole_of_atoms": -9.07, "energy_above_its_rivals_kJ_per_mole_of_atoms": 6.77, "rivals_lowest_mixture_by_shares_of_the_atoms": {"Ag": 0.292, "Cu9Al4": 0.542, "CuAl": 0.167}, "largest_move_of_an_atom_on_relaxing_angstrom": 0.54, "largest_strain_of_the_cells_shape_percent": 9.6, "passes_the_test_of_stability": false, "test_of_stability": "On relaxing, no atom moves by over 0.6 Å and the cell's shape strains by at most 12%. The crystal also lies at most 5 kJ for each mole of atoms above its rivals, or, if the compound without additives already lies above its own rivals, at most 5 kJ more than that.", "volume_cubic_angstrom_per_atom": 13.889, "density_g_per_cm3": 8.05, "structure_before_relaxing": {"cell_angstrom": [[6.4438, 0.0, 0.0], [2.9751, 6.2493, 0.0], [0.4937, 1.2953, 8.2665]], "symbols": ["Al", "Al", "Ag", "Ag", "Ag", "Ag", "Ag", "Ag", "Al", "Al", "Cu", "Cu", "Cu", "Cu", "Cu", "Cu", "Al", "Al", "Cu", "Cu", "Cu", "Ag", "Cu", "Cu"], "fractional_positions": [[0.55853, 0.22073, 0.77927], [0.44147, 0.27927, 0.22073], [0.39059, 0.55471, 0.94529], [0.60941, 0.94529, 0.05471], [0.80859, 0.22117, 0.02975], [0.64254, 0.55327, 0.19581], [0.19141, 0.27883, 0.97025], [0.02413, 0.6134, 0.13753], [0.2252, 0.8874, 0.1126], [0.10814, 0.94593, 0.55407], [0.05725, 0.22137, 0.27863], [0.27608, 0.61196, 0.38804], [0.47525, 0.88783, 0.36309], [0.3092, 0.21994, 0.52914], [0.85808, 0.9455, 0.30358], [0.6908, 0.28006, 0.47086], [0.89186, 0.55407, 0.44593], [0.7748, 0.6126, 0.8874], [0.72392, 0.88804, 0.61196], [0.94275, 0.27863, 0.72137], [0.14192, 0.5545, 0.69642], [0.97587, 0.8866, 0.86247], [0.52475, 0.61217, 0.63691], [0.35746, 0.94673, 0.80419]]}, "structure_after_relaxing": {"cell_angstrom": [[6.2537, -0.4086, -0.2367], [2.5038, 5.9794, -0.2334], [0.0971, 1.0787, 8.6491]], "symbols": ["Al", "Al", "Ag", "Ag", "Ag", "Ag", "Ag", "Ag", "Al", "Al", "Cu", "Cu", "Cu", "Cu", "Cu", "Cu", "Al", "Al", "Cu", "Cu", "Cu", "Ag", "Cu", "Cu"], "fractional_positions": [[0.57627, 0.23871, 0.76866], [0.42346, 0.24932, 0.23006], [0.40969, 0.58187, 0.94772], [0.59856, 0.92084, 0.02939], [0.80529, 0.23996, 0.06253], [0.60947, 0.57531, 0.243], [0.20164, 0.25325, 0.93193], [0.02199, 0.59044, 0.1281], [0.20446, 0.91409, 0.16623], [0.10989, 0.92764, 0.53718], [0.04613, 0.23449, 0.3269], [0.2507, 0.59652, 0.39066], [0.4634, 0.91249, 0.4036], [0.30926, 0.24024, 0.54365], [0.83776, 0.93329, 0.30851], [0.68315, 0.25566, 0.46476], [0.88487, 0.57386, 0.47238], [0.79803, 0.59256, 0.83522], [0.73959, 0.90214, 0.61714], [0.94954, 0.26788, 0.67666], [0.15814, 0.56533, 0.69164], [0.99915, 0.9101, 0.86603], [0.52799, 0.59376, 0.60906], [0.39149, 0.9303, 0.74895]]}, "additives_sites": "One ordered arrangement, the lowest that the learned potential PET-MAD found on relaxing candidates. It also gave the starting volume.", "unused_percentage": "Where the design's additive is \"none\", nothing is added, and the percentage beside it has no effect.", "run_times": ["search of arrangements with the learned potential PET-MAD (24 atoms): 124 s on 16 vCPUs (AMD EPYC).", "r²SCAN relaxation of the cell (24 atoms): 2,210 s on 16 vCPUs (Intel Xeon).", "r²SCAN relaxation of the cell (24 atoms): 1,676 s on 60 vCPUs (Intel Xeon).", "r²SCAN bands in the DFT code (24 atoms): 93 s on 60 vCPUs (Intel Xeon)."]}